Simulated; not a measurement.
{"formula": "YbHAt", "space_group": "P4/nmm", "property": "one free layer's structure and bands, and the energy to peel it off the crystal", "method": {"name": "r²SCAN+rVV10, with HSE06 for the gap that is marked so", "program": "dft", "known_error": "In our tests its exfoliation energies lay within the wide scatter of measurements for three crystals and 35% under the one measurement for a fourth, the gaps of 11 monolayers were on average a fifth narrower than tunnelling spectra give on a substrate (which itself narrows them), and the ionisation energies of three dichalcogenides were within 0.15 eV of the usual values on a substrate, so that with the narrow gaps their affinities came out 0.4 to 0.6 eV too large, while wide-gap BN's ionisation energy was 1.5 eV too small. Those tests were all without HSE06."}, "notes": ["The layer's other figures leave out spin–orbit coupling.", "The layer was relaxed with about 14 Å of vacuum between its images, keeping its symmetry, and wasn't tested for distortions or unstable vibrations. Its cell is converged to about 0.3% by its stress, with any steps made between relaxations in fixed cells.", "The space group and the ground state are the bulk crystal's, as are the sizes of the errors in the later notes, though their warnings about the method hold for the layer too.", "The remaining notes are on the crystal's structure and ground state.", "Nearly all the compounds of At from which the hull is built are copies of like elements' compounds, so a missing competing phase is likelier than usual.", "r²SCAN puts ytterbium's filled 4f states too high, so the real gap may be much wider than r²SCAN's.", "The ground state's two gaps alone don't show whether spin–orbit coupling has inverted the bands.", "With spin–orbit coupling a gap in r²SCAN+rVV10 is usually too narrow, unless the bands are inverted, so it needn't be nearer the real one than the gap without."], "caution": "Some of these results are doubtful; see the notes after them.", "values": {"exfoliation_energy_meV_per_Å2": 17.6, "exfoliation_energy_meV_per_atom": 47, "layer_band_gap_eV": 0.8, "layer_gap_is_direct": null, "layer_least_direct_gap_eV": 0.86, "layer_least_direct_gap_at": "M", "layer_band_gap_hse06_eV": 2.69, "layer_band_gap_with_spin_orbit_eV": 0.41, "layer_ionisation_energy_eV": 3.4, "layer_electron_affinity_eV": 2.6, "layer_magnetic_order": "none", "layer_thickness_between_outermost_nuclei_Å": 5.69, "layer_strain_when_freed_percent": -0.2, "layer_spacing_in_the_crystal_Å": 8.94, "shortest_contact_between_layers_Å": 4.34}, "structure": {"free_layer": {"layer_group_in_its_standard_setting": "p4/nmm", "cell": {"a": 4.004, "b": 4.004, "gamma": 90.0}, "columns": ["element", "x", "y", "height_Å"], "atoms": [["Yb", 0.5, 0.5, -1.137], ["Yb", 0.0, 0.0, 1.137], ["H", 0.0, 0.5, 0.0], ["H", 0.5, 0.0, 0.0], ["At", 0.0, 0.0, -2.846], ["At", 0.5, 0.5, 2.846]], "relaxed_in": "r²SCAN+rVV10"}, "bulk_crystal": {"origin_choice": 2, "cell": {"a": 4.013, "c": 8.939}, "sites": [["Yb", "2c", 0.25, 0.25, 0.1262], ["H", "2a", 0.75, 0.25, 0], ["At", "2c", 0.25, 0.25, 0.6839]], "relaxed_in": "r²SCAN+rVV10", "starting_structure": "a guess, made by putting other elements into another crystal's structure, with its cell estimated from like compounds, by learned potentials and a fit to DFT's volumes"}}, "ground_state": {"method": "r²SCAN+rVV10", "program": "dft", "energy_above_hull_meV_per_atom": 0, "magnetic_order": "none"}, "notes_on_the_results": {"notes": ["The layer's gap comes out indirect, with its valence top at a point 0.6 of the way from Γ to X and its conduction bottom at M, but by under 0.1 eV, too little for the method to settle.", "In HSE06, by the DFT code, at the same positions and without spin–orbit coupling, the layer's gap is 2.69 eV, indirect by 0.12 eV. The crystal's gap in HSE06 is 2.20 eV.", "In the DFT code's r²SCAN+rVV10, the layer's gap is 0.41 eV with spin–orbit coupling and 0.80 eV without. The gaps alone don't show whether it has inverted the bands.", "The shortest contact between the crystal's layers is At–At, which may be partly a chemical bond, unlike those in the van der Waals crystals of our tests.", "The remaining notes are on the crystal's structure and ground state.", "One compound that might be among its lowest competing phases, Yb₆At₁₃ (structure by analogy, space group P-1, with 38 atoms in its primitive cell), went uncalculated, so the energy above the hull may be too low.", "r²SCAN binds trivalent Yb too weakly, by about 0.6 eV for each Yb atom beyond its usual error, and divalent YbCl₂ by 0.4, in our tests against measurement. Spin–orbit coupling, left out unless a result names it, is strong in At. In our r²SCAN tests it raised four astatides' formation energies by 0.2 eV per At atom, lowered KAtF₄'s by as much, and narrowed the astatides' gaps by up to 0.9 eV."]}, "run_times": {"this_property": ["r²SCAN+rVV10 single point, 5 runs (6 atoms): from 27 s to 52 s (both of those: 320 k-points) on 4 vCPUs (Intel Xeon), summing to 2.9 min.", "r²SCAN+rVV10 relaxation in a fixed cell, 3 runs (6 atoms, 64 k-points, cell with vacuum): from 48 s to 71 s (both of those: 3 steps) on 4 vCPUs (Intel Xeon), summing to 3.1 min.", "r²SCAN+rVV10 single point with band energies, 2 runs (6 atoms, 64 k-points, bands at 91 k-points, cell with vacuum): 17 to 19 s each on 16 vCPUs (Intel Xeon).", "r²SCAN+rVV10 single point with band energies, 4 runs (6 atoms, 64 k-points, cell with vacuum): from 40 s (bands at 24 k-points) to 51 s (bands at 48 k-points) on 4 vCPUs (Intel Xeon), summing to 3.0 min.", "HSE06 single point with band energies, 2 runs (6 atoms): 82 s (147 k-points, bands at 4 k-points) and 2.2 min (50 k-points, bands at 3 k-points) on 16 vCPUs (Intel Xeon).", "r²SCAN+rVV10+SOC single point with band energies, 2 runs (6 atoms, 36 k-points): 66 s (bands at 12 k-points) and 4.4 min (with a search for the band edges over many further k-points) on 16 vCPUs (Intel Xeon).", "Together these used 3.2 vCPU-hours."]}}